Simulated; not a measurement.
{"material": "amorphous Ti₅₁Nb₃₅Ta₁₄ oxide", "family": "optical oxide films and glasses", "design": {"base": "Ti", "second": "Ta", "second_percent": 14, "third": "Nb", "third_percent": 35, "fourth": null, "fourth_percent": 0}, "nominal_atomic_percent": {"Nb": 10.79, "O": 69.18, "Ta": 4.31, "Ti": 15.72}, "method": "One cell of this glass, which learned potentials quenched from the melt and DFT then relaxed. One cell's values scatter about the glass's. Springs kept the hot anions from pairing. So fast a quench leaves more disorder than a real glass has, and the composition may really crystallise or unmix. VASP then calculated the cells in r²SCAN+rVV10 at one k-point, without spin. A learned potential proposes how the ions follow a strain or a field, and directions in which it slides are pinned. That can leave one cell's modulus a fifth too high. The moduli are Voigt's averages, an upper bound. Neighbours are counted within 1.32 times the cation's usual distance to its three nearest anions, and their means are over the cations. The mean bond length averages each kind of bond's median. The formation energy is from the elements' crystals and molecules, with no correction. The electrons' responses are plain r²SCAN's. The spectrum is of independent electrons on a finer mesh, with the empty bands raised by HSE06's shift. Tauc's line is fitted where α is 30,000 to 200,000 per cm, and no gap is given where it ends well below the cells' lowest transitions. The index is at 633 nm, from ε∞ in a finite field, with that spectrum's dispersion.", "check_against_measurements": {"summary": "Against measurements on dense films and bulk glasses of oxides and oxynitrides, this method's mean error, and its root-mean-square error in a change, were: density 1% low and 5% (45 cases); Young's modulus 18% low and 21% (29 cases); index 1% high and 3% (34 cases); dielectric constant κ 3% low and 37% (76 cases); Tauc gap 13% low and 23% (31 cases, and 1 with no value). Over amorphous materials of all sorts, they were 1% high and 2% for 50 bond lengths, and 1% high and 13% for 53 coordination numbers. No formation energy or thermal conductivity was compared.", "properties": {"density": {"bar": "met", "least_change_taken_as_resolved": "12%"}, "Young's modulus": {"bar": "missed, with an error in a change of 21% (23% among films), against a bar of 11% and 64% for predicting no change", "least_change_taken_as_resolved": "26%"}, "refractive index": {"bar": "missed, with an error in a change of 4.1% among films, against a bar of 3.5% and 19% for predicting no change", "least_change_taken_as_resolved": "7%"}, "dielectric constant κ": {"bar": "missed, with an error in a change of 37% (45% among films), against a bar of 15% and 90% for predicting no change", "least_change_taken_as_resolved": "57%"}, "Tauc gap": {"bar": "missed, with an error in a change of 23%, against a bar of 9% and 39% for predicting no change", "least_change_taken_as_resolved": "26%"}, "mean bond length": {"bar": "missed, with an error in a change of 2.7% among films, against a bar of 2% and 22% for predicting no change", "least_change_taken_as_resolved": "4%"}, "mean coordination number": {"bar": "missed, with an error in a change of 13% (15% among films), against a bar of 10% and 69% for predicting no change", "least_change_taken_as_resolved": "17%"}}}, "atoms_in_the_cell": {"Nb": 10, "O": 67, "Ta": 4, "Ti": 16}, "density_g_per_cm3": 4.719, "mean_coordination": 5.667, "mean_bond_length_angstrom": 1.944, "formation_energy_ev_per_atom": -3.095, "failures": ["It gave no elastic constants. They came out unstable, which this method's noise can cause."], "structure_from_the_learned_potential": {"cubic_cell_side_angstrom": 10.754, "positions_angstrom": {"Nb": [[4.509, 2.428, 5.119], [1.939, 3.397, 10.489], [9.72, 8.951, 2.378], [2.341, 0.273, 1.362], [0.4, 6.032, 3.126], [5.952, 5.555, 4.935], [8.907, 4.276, 1.014], [5.388, 10.178, 2.629], [5.208, 2.258, 0.188], [6.384, 9.057, 5.98]], "O": [[8.188, 7.976, 1.977], [10.093, 10.099, 6.447], [3.259, 3.588, 1.124], [9.583, 5.304, 2.509], [6.194, 9.288, 4.168], [9.506, 5.833, 10.621], [3.257, 3.638, 3.935], [5.834, 5.925, 8.28], [6.513, 6.328, 3.332], [7.753, 5.244, 5.62], [2.94, 1.352, 4.917], [1.443, 6.236, 4.748], [5.608, 8.663, 1.65], [5.77, 7.146, 5.872], [6.805, 0.546, 2.176], [4.423, 1.956, 6.977], [5.521, 1.153, 4.22], [0.328, 1.164, 4.749], [8.921, 8.179, 9.195], [10.657, 7.402, 7.138], [9.821, 9.783, 0.736], [0.069, 9.828, 8.719], [0.638, 5.193, 8.515], [4.779, 6.004, 1.224], [4.271, 0.638, 1.077], [1.871, 1.623, 2.656], [6.168, 8.722, 8.234], [9.818, 7.213, 4.338], [4.627, 4.419, 5.994], [1.981, 0.359, 7.291], [4.059, 5.93, 4.024], [3.445, 10.166, 3.076], [1.612, 9.278, 5.275], [8.721, 3.174, 10.144], [6.549, 6.991, 10.364], [1.898, 9.57, 0.208], [9.715, 2.673, 7.463], [3.022, 5.161, 9.751], [3.91, 7.454, 9.431], [7.657, 10.414, 6.336], [7.238, 3.007, 7.458], [7.358, 5.192, 1.169], [3.959, 10.667, 9.038], [8.038, 7.967, 6.682], [1.736, 3.658, 5.975], [8.446, 2.826, 2.233], [2.403, 8.467, 7.872], [6.549, 1.527, 9.968], [8.406, 2.118, 4.966], [0.401, 3.878, 0.477], [0.925, 10.104, 2.66], [1.688, 1.479, 0.104], [3.766, 2.37, 9.7], [8.536, 0.364, 8.736], [0.245, 7.625, 1.997], [0.859, 7.364, 9.797], [0.647, 4.037, 3.49], [4.598, 9.584, 6.47], [5.591, 4.025, 10.178], [8.565, 5.878, 8.04], [1.681, 2.778, 8.523], [2.076, 5.819, 2.111], [6.148, 3.539, 4.327], [10.074, 4.757, 6.131], [5.732, 2.95, 1.879], [9.11, 10.172, 3.759], [2.843, 6.062, 7.105]], "Ta": [[4.972, 5.747, 9.992], [9.391, 6.604, 6.06], [2.854, 5.208, 5.454], [4.234, 9.055, 8.27]], "Ti": [[3.175, 1.478, 8.166], [1.481, 2.653, 4.107], [0.474, 3.734, 7.402], [8.441, 3.494, 6.224], [7.182, 7.095, 8.588], [1.134, 9.588, 7.024], [3.611, 5.024, 2.329], [6.668, 6.967, 1.632], [2.24, 6.592, 8.743], [9.98, 6.472, 9.112], [9.378, 0.503, 5.136], [1.893, 10.608, 4.145], [0.308, 9.064, 10.307], [8.945, 9.638, 7.892], [6.94, 2.268, 3.068], [8.023, 2.128, 8.897]]}}, "structure_relaxed_by_dft": {"cubic_cell_side_angstrom": 10.709, "positions_angstrom": {"Nb": [[4.501, 2.435, 5.13], [1.919, 3.362, 10.447], [9.659, 8.909, 2.434], [2.255, 0.245, 1.364], [0.458, 6.043, 3.036], [5.936, 5.543, 4.913], [8.91, 4.234, 1.019], [5.323, 10.138, 2.586], [5.199, 2.188, 0.291], [6.359, 9.051, 5.934]], "O": [[8.131, 7.947, 1.979], [10.051, 10.095, 6.461], [3.209, 3.534, 1.148], [9.578, 5.276, 2.527], [6.195, 9.294, 4.113], [9.447, 5.796, 10.569], [3.28, 3.601, 3.928], [5.849, 5.835, 8.203], [6.458, 6.303, 3.303], [7.771, 5.284, 5.538], [2.929, 1.33, 4.917], [1.409, 6.269, 4.7], [5.569, 8.637, 1.601], [5.766, 7.144, 5.851], [6.629, 0.672, 1.998], [4.41, 1.949, 6.979], [5.508, 1.163, 4.194], [0.321, 1.168, 4.752], [8.869, 8.112, 9.16], [10.647, 7.436, 7.096], [9.735, 9.774, 0.793], [0.049, 9.727, 8.742], [0.643, 5.155, 8.49], [4.786, 5.947, 1.184], [4.172, 0.621, 1.103], [1.851, 1.595, 2.657], [6.179, 8.679, 8.179], [9.792, 7.309, 4.248], [4.59, 4.423, 5.982], [1.98, 0.325, 7.324], [4.036, 5.913, 3.995], [3.417, 10.071, 3.082], [1.59, 9.219, 5.299], [8.684, 3.145, 10.096], [6.55, 6.922, 10.286], [1.858, 9.489, 0.217], [9.692, 2.658, 7.38], [3.039, 5.098, 9.696], [3.936, 7.377, 9.375], [7.614, 10.427, 6.301], [7.204, 3.037, 7.423], [7.359, 5.16, 1.186], [3.994, 10.605, 9.055], [8.049, 7.977, 6.622], [1.748, 3.627, 5.937], [8.408, 2.787, 2.216], [2.41, 8.415, 7.876], [6.496, 1.48, 9.929], [8.374, 2.164, 4.934], [0.381, 3.873, 0.497], [0.893, 10.036, 2.696], [1.596, 1.449, 0.099], [3.747, 2.324, 9.737], [8.506, 0.375, 8.718], [0.221, 7.605, 1.858], [0.861, 7.294, 9.756], [0.724, 4.055, 3.468], [4.574, 9.562, 6.438], [5.593, 3.936, 10.162], [8.57, 5.855, 7.928], [1.695, 2.767, 8.482], [2.124, 5.811, 2.054], [6.149, 3.538, 4.37], [10.078, 4.779, 6.083], [5.649, 3.072, 1.934], [9.027, 10.182, 3.765], [2.805, 6.04, 7.045]], "Ta": [[4.981, 5.649, 9.91], [9.404, 6.631, 5.975], [2.82, 5.196, 5.39], [4.236, 9.009, 8.244]], "Ti": [[3.171, 1.455, 8.183], [1.471, 2.625, 4.102], [0.483, 3.715, 7.347], [8.407, 3.534, 6.193], [7.171, 7.046, 8.51], [1.102, 9.509, 7.047], [3.651, 4.969, 2.295], [6.646, 6.92, 1.586], [2.247, 6.559, 8.711], [9.95, 6.416, 9.065], [9.304, 0.537, 5.156], [1.9, 10.541, 4.175], [0.245, 8.967, 10.352], [8.904, 9.594, 7.882], [6.888, 2.28, 3.055], [7.925, 2.113, 8.877]]}}, "run_times": ["melt and quench on the learned potential PET-MAD-S 1.6, 6 runs (97 to 104 atoms): 7,587 to 10,010 s each on 4 vCPUs (AMD EPYC).", "r²SCAN+rVV10 relaxation in VASP, 6 runs (97 to 104 atoms): 351 to 4,065 s each on 16 vCPUs (AMD EPYC, Intel Xeon).", "r²SCAN response to a field in VASP, 4 runs (97 to 104 atoms): 2,014 to 4,780 s each on 16 vCPUs (AMD EPYC, Intel Xeon).", "r²SCAN+rVV10 force constants in VASP, 4 runs (97 to 104 atoms): 649 to 964 s each on 16 vCPUs (AMD EPYC, Intel Xeon).", "r²SCAN+rVV10 elastic constants in VASP, 5 runs (97 to 104 atoms): 1,034 to 1,301 s each on 16 vCPUs (AMD EPYC, Intel Xeon).", "HSE06 levels in VASP, 4 runs (97 to 104 atoms): 209 to 343 s each on 16 vCPUs (AMD EPYC, Intel Xeon).", "r²SCAN optical spectrum in VASP, 4 runs (97 to 104 atoms): 534 to 812 s each on 16 vCPUs (AMD EPYC, Intel Xeon).", "r²SCAN+rVV10 elastic constants in VASP, with no result: 1,729 s on 16 vCPUs (AMD EPYC)."]}